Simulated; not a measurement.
{"series": "A molecule breaks one of a surface atom's bonds (the etchant: HCl; the proton's relay: none; the surface: Ge(100)-(2×1), with one Cl on each dimer atom; the site: 1; the atom's end groups at first: Cl; the kind of bond: one to the solid; the earlier steps' gas: HCl)", "what_changes": "the number of earlier steps on that atom, and where an atom has unlike bonds the one that breaks", "about": "These values are gathered from the members' own records, and the series may have further members that aren't given here. A pair of members is compared in the methods that have both. The methods disagree on it if two put it in opposite orders, each by more than any stated margin, and it's otherwise too close to tell if one is within that margin. Signs are counted likewise. A percentage is null where the mean size is within the margin. Agreement between methods doesn't show that they're right.", "quantities": [{"quantity": "the barrier from the lowest earlier minimum on the surface to the saddle, in eV", "methods_and_checks": [{"for": ["0, (*Ge)₂(*GeCl)GeCl, bond to *Ge (a back bond)"], "about": "Plane-wave PAW DFT on slabs in the DFT code, with no zero-point terms. A learned potential proposed the structures, r²SCAN+rVV10 converged them, and any other method is a single point on those. Where 17 saddles from the same search were set against experiments, mostly for small molecules on silicon and metals, r²SCAN+rVV10's energy from the gas was off by 0.38 eV on average (70% of their mean size), and too low in 16. Against seven measured activation energies of eliminations from silanes, halodisilanes and germanes in the gas, r²SCAN+rVV10 with zero-point terms was off by 0.18 eV on average (8%), and missed our mark on the changes between like reactions (0.28 eV off, or about 100% of their mean size). On those molecules ωB97M-V (7%) and CCSD(T) (5%) met our marks. The highest step of one atom's removal didn't predict the measured activation energies of eight whole etches of Si and SiO₂, and missed our mark. Three of those, all by halogens or their atoms, had a stage for which no path to a stable product was found, and the other five were off by 0.8 eV on average (about 80%). RPBE has no dispersion term, so can put a state that dispersion binds, as it does a large adsorbed molecule, far too high. The methods' agreement is therefore also counted without it."}, {"for": ["0, (*Ge)₂(*GeCl)GeCl, bond to *GeCl (a dimer bond)", "1, (*Ge)₂GeCl₂, bond to *Ge (a back bond)", "2, (*Ge)GeCl₃, bond to *Ge (a back bond)"], "about": "Plane-wave PAW DFT on slabs in the DFT code, with no zero-point terms. A learned potential proposed the structures, r²SCAN+rVV10 converged them, and any other method is a single point on those. Where 17 saddles from the same search were set against experiments, mostly for small molecules on silicon and metals, r²SCAN+rVV10's energy from the gas was off by 0.38 eV on average (70% of their mean size), and too low in 16. Against seven measured activation energies of eliminations from silanes, halodisilanes and germanes in the gas, r²SCAN+rVV10 with zero-point terms was off by 0.18 eV on average (8%), and missed our mark on the changes between like reactions (0.28 eV off, or about 100% of their mean size). On those molecules ωB97M-V (7%) and CCSD(T) (5%) met our marks. The highest step of one atom's removal didn't predict the measured activation energies of eight whole etches of Si and SiO₂, and missed our mark. Three of those, all by halogens or their atoms, had a stage for which no path to a stable product was found, and the other five were off by 0.8 eV on average (about 80%). RPBE has no dispersion term, so can put a state that dispersion binds, as it does a large adsorbed molecule, far too high. The methods' agreement is therefore also counted without it. A value “on a cluster” is a hybrid's on the slab, corrected to the named method on a cluster that is cut from it, and so isn't independent of that hybrid's."}], "members": [{"member": "0, (*Ge)₂(*GeCl)GeCl, bond to *Ge (a back bond)", "r²SCAN+rVV10": 1.57, "HSE06-D3(BJ)": 1.66, "rev-vdW-DF2": 1.46, "RPBE": 2.09, "ωB97M-V": 1.79}, {"member": "0, (*Ge)₂(*GeCl)GeCl, bond to *GeCl (a dimer bond)", "r²SCAN+rVV10": 1.5, "HSE06-D3(BJ)": 1.61, "rev-vdW-DF2": 1.37, "RPBE": 1.98, "ωB97M-V on a cluster": 1.76}, {"member": "1, (*Ge)₂GeCl₂, bond to *Ge (a back bond)", "note": "Its own record lists a doubt. Its layer is crowded, and the value includes that strain or its relief. ", "r²SCAN+rVV10": 1.49, "HSE06-D3(BJ)": 1.65, "rev-vdW-DF2": 1.28, "RPBE": 1.72, "ωB97M-V on a cluster": 1.89}, {"member": "2, (*Ge)GeCl₃, bond to *Ge (a back bond)", "note": "Only a later part of the step has a saddle. Earlier steps left its group in a pit, and the value includes the relief of any strain there. Its layer is crowded, and the value includes that strain or its relief."}], "agreement": {"margin": 0.03, "all methods but RPBE and ωB97M-V on a cluster": {"on_each_member's_sign": {"agree": 3, "disagree": 0}, "on_each_pair's_order": {"agree": 1, "disagree": 1, "too_close_to_tell": 1}}, "all methods": {"on_each_member's_sign": {"agree": 3, "disagree": 0}, "on_each_pair's_order": {"agree": 1, "disagree": 1, "too_close_to_tell": 1}}, "HSE06-D3(BJ) against r²SCAN+rVV10": {"on_each_member's_sign": {"agree": 3, "disagree": 0}, "on_each_pair's_order": {"agree": 1, "disagree": 0, "too_close_to_tell": 2}, "mean_difference": 0.12, "mean_absolute_difference_as_percent_of_the_mean_size": 7.9, "mean_absolute_difference_in_changes_between_members_as_percent_of_their_mean_size": 87.5}, "rev-vdW-DF2 against r²SCAN+rVV10": {"on_each_member's_sign": {"agree": 3, "disagree": 0}, "on_each_pair's_order": {"agree": 2, "disagree": 0, "too_close_to_tell": 1}, "mean_difference": -0.15, "mean_absolute_difference_as_percent_of_the_mean_size": 9.9, "mean_absolute_difference_in_changes_between_members_as_percent_of_their_mean_size": 125.0}, "RPBE against r²SCAN+rVV10": {"on_each_member's_sign": {"agree": 3, "disagree": 0}, "on_each_pair's_order": {"agree": 2, "disagree": 0, "too_close_to_tell": 1}, "mean_difference": 0.41, "mean_absolute_difference_as_percent_of_the_mean_size": 27.0, "mean_absolute_difference_in_changes_between_members_as_percent_of_their_mean_size": 362.5}, "ωB97M-V on a cluster against r²SCAN+rVV10": {"on_each_member's_sign": {"agree": 2, "disagree": 0}, "on_each_pair's_order": {"agree": 0, "disagree": 0, "too_close_to_tell": 1}, "mean_difference": 0.33, "mean_absolute_difference_as_percent_of_the_mean_size": 22.1, "mean_absolute_difference_in_changes_between_members_as_percent_of_their_mean_size": null}}}, {"quantity": "the largest rise on the whole way from the reactants to the products, any desorption included, in eV", "methods_and_checks": [{"for": ["0, (*Ge)₂(*GeCl)GeCl, bond to *Ge (a back bond)"], "about": "Plane-wave PAW DFT on slabs in the DFT code, with no zero-point terms. A learned potential proposed the structures, r²SCAN+rVV10 converged them, and any other method is a single point on those. Where 17 saddles from the same search were set against experiments, mostly for small molecules on silicon and metals, r²SCAN+rVV10's energy from the gas was off by 0.38 eV on average (70% of their mean size), and too low in 16. Against seven measured activation energies of eliminations from silanes, halodisilanes and germanes in the gas, r²SCAN+rVV10 with zero-point terms was off by 0.18 eV on average (8%), and missed our mark on the changes between like reactions (0.28 eV off, or about 100% of their mean size). On those molecules ωB97M-V (7%) and CCSD(T) (5%) met our marks. The highest step of one atom's removal didn't predict the measured activation energies of eight whole etches of Si and SiO₂, and missed our mark. Three of those, all by halogens or their atoms, had a stage for which no path to a stable product was found, and the other five were off by 0.8 eV on average (about 80%). RPBE has no dispersion term, so can put a state that dispersion binds, as it does a large adsorbed molecule, far too high. The methods' agreement is therefore also counted without it."}, {"for": ["0, (*Ge)₂(*GeCl)GeCl, bond to *GeCl (a dimer bond)", "1, (*Ge)₂GeCl₂, bond to *Ge (a back bond)", "2, (*Ge)GeCl₃, bond to *Ge (a back bond)"], "about": "Plane-wave PAW DFT on slabs in the DFT code, with no zero-point terms. A learned potential proposed the structures, r²SCAN+rVV10 converged them, and any other method is a single point on those. Where 17 saddles from the same search were set against experiments, mostly for small molecules on silicon and metals, r²SCAN+rVV10's energy from the gas was off by 0.38 eV on average (70% of their mean size), and too low in 16. Against seven measured activation energies of eliminations from silanes, halodisilanes and germanes in the gas, r²SCAN+rVV10 with zero-point terms was off by 0.18 eV on average (8%), and missed our mark on the changes between like reactions (0.28 eV off, or about 100% of their mean size). On those molecules ωB97M-V (7%) and CCSD(T) (5%) met our marks. The highest step of one atom's removal didn't predict the measured activation energies of eight whole etches of Si and SiO₂, and missed our mark. Three of those, all by halogens or their atoms, had a stage for which no path to a stable product was found, and the other five were off by 0.8 eV on average (about 80%). RPBE has no dispersion term, so can put a state that dispersion binds, as it does a large adsorbed molecule, far too high. The methods' agreement is therefore also counted without it. A value “on a cluster” is a hybrid's on the slab, corrected to the named method on a cluster that is cut from it, and so isn't independent of that hybrid's."}], "members": [{"member": "0, (*Ge)₂(*GeCl)GeCl, bond to *Ge (a back bond)", "r²SCAN+rVV10": 1.57, "HSE06-D3(BJ)": 1.66, "rev-vdW-DF2": 1.46, "RPBE": 2.15, "ωB97M-V": 1.79}, {"member": "0, (*Ge)₂(*GeCl)GeCl, bond to *GeCl (a dimer bond)", "r²SCAN+rVV10": 1.5, "HSE06-D3(BJ)": 1.61, "rev-vdW-DF2": 1.37, "RPBE": 2.03, "ωB97M-V on a cluster": 1.76}, {"member": "1, (*Ge)₂GeCl₂, bond to *Ge (a back bond)", "note": "Its own record lists a doubt. Its layer is crowded, and the value includes that strain or its relief. ", "r²SCAN+rVV10": 1.49, "HSE06-D3(BJ)": 1.65, "rev-vdW-DF2": 1.28, "RPBE": 1.78, "ωB97M-V on a cluster": 1.89}, {"member": "2, (*Ge)GeCl₃, bond to *Ge (a back bond)", "note": "Only a later part of the step has a saddle. Earlier steps left its group in a pit, and the value includes the relief of any strain there. Its layer is crowded, and the value includes that strain or its relief."}], "agreement": {"margin": 0.03, "all methods but RPBE and ωB97M-V on a cluster": {"on_each_member's_sign": {"agree": 3, "disagree": 0}, "on_each_pair's_order": {"agree": 1, "disagree": 1, "too_close_to_tell": 1}}, "all methods": {"on_each_member's_sign": {"agree": 3, "disagree": 0}, "on_each_pair's_order": {"agree": 1, "disagree": 1, "too_close_to_tell": 1}}, "HSE06-D3(BJ) against r²SCAN+rVV10": {"on_each_member's_sign": {"agree": 3, "disagree": 0}, "on_each_pair's_order": {"agree": 1, "disagree": 0, "too_close_to_tell": 2}, "mean_difference": 0.12, "mean_absolute_difference_as_percent_of_the_mean_size": 7.9, "mean_absolute_difference_in_changes_between_members_as_percent_of_their_mean_size": 87.5}, "rev-vdW-DF2 against r²SCAN+rVV10": {"on_each_member's_sign": {"agree": 3, "disagree": 0}, "on_each_pair's_order": {"agree": 2, "disagree": 0, "too_close_to_tell": 1}, "mean_difference": -0.15, "mean_absolute_difference_as_percent_of_the_mean_size": 9.9, "mean_absolute_difference_in_changes_between_members_as_percent_of_their_mean_size": 125.0}, "RPBE against r²SCAN+rVV10": {"on_each_member's_sign": {"agree": 3, "disagree": 0}, "on_each_pair's_order": {"agree": 2, "disagree": 0, "too_close_to_tell": 1}, "mean_difference": 0.467, "mean_absolute_difference_as_percent_of_the_mean_size": 30.7, "mean_absolute_difference_in_changes_between_members_as_percent_of_their_mean_size": 362.5}, "ωB97M-V on a cluster against r²SCAN+rVV10": {"on_each_member's_sign": {"agree": 2, "disagree": 0}, "on_each_pair's_order": {"agree": 0, "disagree": 0, "too_close_to_tell": 1}, "mean_difference": 0.33, "mean_absolute_difference_as_percent_of_the_mean_size": 22.1, "mean_absolute_difference_in_changes_between_members_as_percent_of_their_mean_size": null}}}, {"quantity": "the saddle's energy from the gas, in eV", "methods_and_checks": [{"for": ["0, (*Ge)₂(*GeCl)GeCl, bond to *Ge (a back bond)"], "about": "Plane-wave PAW DFT on slabs in the DFT code, with no zero-point terms. A learned potential proposed the structures, r²SCAN+rVV10 converged them, and any other method is a single point on those. Where 17 saddles from the same search were set against experiments, mostly for small molecules on silicon and metals, r²SCAN+rVV10's energy from the gas was off by 0.38 eV on average (70% of their mean size), and too low in 16. Against seven measured activation energies of eliminations from silanes, halodisilanes and germanes in the gas, r²SCAN+rVV10 with zero-point terms was off by 0.18 eV on average (8%), and missed our mark on the changes between like reactions (0.28 eV off, or about 100% of their mean size). On those molecules ωB97M-V (7%) and CCSD(T) (5%) met our marks. The highest step of one atom's removal didn't predict the measured activation energies of eight whole etches of Si and SiO₂, and missed our mark. Three of those, all by halogens or their atoms, had a stage for which no path to a stable product was found, and the other five were off by 0.8 eV on average (about 80%). RPBE has no dispersion term, so can put a state that dispersion binds, as it does a large adsorbed molecule, far too high. The methods' agreement is therefore also counted without it."}, {"for": ["0, (*Ge)₂(*GeCl)GeCl, bond to *GeCl (a dimer bond)", "1, (*Ge)₂GeCl₂, bond to *Ge (a back bond)", "2, (*Ge)GeCl₃, bond to *Ge (a back bond)"], "about": "Plane-wave PAW DFT on slabs in the DFT code, with no zero-point terms. A learned potential proposed the structures, r²SCAN+rVV10 converged them, and any other method is a single point on those. Where 17 saddles from the same search were set against experiments, mostly for small molecules on silicon and metals, r²SCAN+rVV10's energy from the gas was off by 0.38 eV on average (70% of their mean size), and too low in 16. Against seven measured activation energies of eliminations from silanes, halodisilanes and germanes in the gas, r²SCAN+rVV10 with zero-point terms was off by 0.18 eV on average (8%), and missed our mark on the changes between like reactions (0.28 eV off, or about 100% of their mean size). On those molecules ωB97M-V (7%) and CCSD(T) (5%) met our marks. The highest step of one atom's removal didn't predict the measured activation energies of eight whole etches of Si and SiO₂, and missed our mark. Three of those, all by halogens or their atoms, had a stage for which no path to a stable product was found, and the other five were off by 0.8 eV on average (about 80%). RPBE has no dispersion term, so can put a state that dispersion binds, as it does a large adsorbed molecule, far too high. The methods' agreement is therefore also counted without it. A value “on a cluster” is a hybrid's on the slab, corrected to the named method on a cluster that is cut from it, and so isn't independent of that hybrid's."}], "members": [{"member": "0, (*Ge)₂(*GeCl)GeCl, bond to *Ge (a back bond)", "r²SCAN+rVV10": 1.41, "HSE06-D3(BJ)": 1.5, "rev-vdW-DF2": 1.32, "RPBE": 2.15, "ωB97M-V": 1.64}, {"member": "0, (*Ge)₂(*GeCl)GeCl, bond to *GeCl (a dimer bond)", "r²SCAN+rVV10": 1.35, "HSE06-D3(BJ)": 1.44, "rev-vdW-DF2": 1.23, "RPBE": 2.03, "ωB97M-V on a cluster": 1.61}, {"member": "1, (*Ge)₂GeCl₂, bond to *Ge (a back bond)", "note": "Its own record lists a doubt. Its layer is crowded, and the value includes that strain or its relief. ", "r²SCAN+rVV10": 1.3, "HSE06-D3(BJ)": 1.45, "rev-vdW-DF2": 1.11, "RPBE": 1.78, "ωB97M-V on a cluster": 1.71}, {"member": "2, (*Ge)GeCl₃, bond to *Ge (a back bond)", "note": "Only a later part of the step has a saddle. Earlier steps left its group in a pit, and the value includes the relief of any strain there. Its layer is crowded, and the value includes that strain or its relief."}], "agreement": {"margin": 0.03, "all methods but RPBE and ωB97M-V on a cluster": {"on_each_member's_sign": {"agree": 3, "disagree": 0}, "on_each_pair's_order": {"agree": 2, "disagree": 0, "too_close_to_tell": 1}}, "all methods": {"on_each_member's_sign": {"agree": 3, "disagree": 0}, "on_each_pair's_order": {"agree": 2, "disagree": 1}}, "HSE06-D3(BJ) against r²SCAN+rVV10": {"on_each_member's_sign": {"agree": 3, "disagree": 0}, "on_each_pair's_order": {"agree": 2, "disagree": 0, "too_close_to_tell": 1}, "mean_difference": 0.11, "mean_absolute_difference_as_percent_of_the_mean_size": 8.1, "mean_absolute_difference_in_changes_between_members_as_percent_of_their_mean_size": 54.5}, "rev-vdW-DF2 against r²SCAN+rVV10": {"on_each_member's_sign": {"agree": 3, "disagree": 0}, "on_each_pair's_order": {"agree": 3, "disagree": 0}, "mean_difference": -0.133, "mean_absolute_difference_as_percent_of_the_mean_size": 9.9, "mean_absolute_difference_in_changes_between_members_as_percent_of_their_mean_size": 90.9}, "RPBE against r²SCAN+rVV10": {"on_each_member's_sign": {"agree": 3, "disagree": 0}, "on_each_pair's_order": {"agree": 3, "disagree": 0}, "mean_difference": 0.633, "mean_absolute_difference_as_percent_of_the_mean_size": 46.8, "mean_absolute_difference_in_changes_between_members_as_percent_of_their_mean_size": 236.4}, "ωB97M-V on a cluster against r²SCAN+rVV10": {"on_each_member's_sign": {"agree": 2, "disagree": 0}, "on_each_pair's_order": {"agree": 0, "disagree": 1}, "mean_difference": 0.335, "mean_absolute_difference_as_percent_of_the_mean_size": 25.3, "mean_absolute_difference_in_changes_between_members_as_percent_of_their_mean_size": 300.0}}}, {"quantity": "the adsorption energy, in eV", "methods_and_checks": [{"for": ["0, (*Ge)₂(*GeCl)GeCl, bond to *Ge (a back bond)"], "about": "Plane-wave PAW DFT on slabs in the DFT code, with no zero-point terms. A learned potential proposed the structures, r²SCAN+rVV10 converged them, and any other method is a single point on those. Where 17 saddles from the same search were set against experiments, mostly for small molecules on silicon and metals, r²SCAN+rVV10's energy from the gas was off by 0.38 eV on average (70% of their mean size), and too low in 16. Against seven measured activation energies of eliminations from silanes, halodisilanes and germanes in the gas, r²SCAN+rVV10 with zero-point terms was off by 0.18 eV on average (8%), and missed our mark on the changes between like reactions (0.28 eV off, or about 100% of their mean size). On those molecules ωB97M-V (7%) and CCSD(T) (5%) met our marks. The highest step of one atom's removal didn't predict the measured activation energies of eight whole etches of Si and SiO₂, and missed our mark. Three of those, all by halogens or their atoms, had a stage for which no path to a stable product was found, and the other five were off by 0.8 eV on average (about 80%). RPBE has no dispersion term, so can put a state that dispersion binds, as it does a large adsorbed molecule, far too high. The methods' agreement is therefore also counted without it."}, {"for": ["0, (*Ge)₂(*GeCl)GeCl, bond to *GeCl (a dimer bond)", "1, (*Ge)₂GeCl₂, bond to *Ge (a back bond)", "2, (*Ge)GeCl₃, bond to *Ge (a back bond)"], "about": "Plane-wave PAW DFT on slabs in the DFT code, with no zero-point terms. A learned potential proposed the structures, r²SCAN+rVV10 converged them, and any other method is a single point on those. Where 17 saddles from the same search were set against experiments, mostly for small molecules on silicon and metals, r²SCAN+rVV10's energy from the gas was off by 0.38 eV on average (70% of their mean size), and too low in 16. Against seven measured activation energies of eliminations from silanes, halodisilanes and germanes in the gas, r²SCAN+rVV10 with zero-point terms was off by 0.18 eV on average (8%), and missed our mark on the changes between like reactions (0.28 eV off, or about 100% of their mean size). On those molecules ωB97M-V (7%) and CCSD(T) (5%) met our marks. The highest step of one atom's removal didn't predict the measured activation energies of eight whole etches of Si and SiO₂, and missed our mark. Three of those, all by halogens or their atoms, had a stage for which no path to a stable product was found, and the other five were off by 0.8 eV on average (about 80%). RPBE has no dispersion term, so can put a state that dispersion binds, as it does a large adsorbed molecule, far too high. The methods' agreement is therefore also counted without it. A value “on a cluster” is a hybrid's on the slab, corrected to the named method on a cluster that is cut from it, and so isn't independent of that hybrid's."}], "members": [{"member": "0, (*Ge)₂(*GeCl)GeCl, bond to *Ge (a back bond)", "r²SCAN+rVV10": -0.16, "HSE06-D3(BJ)": -0.17, "rev-vdW-DF2": -0.14, "RPBE": 0.07, "ωB97M-V": -0.15}, {"member": "0, (*Ge)₂(*GeCl)GeCl, bond to *GeCl (a dimer bond)", "r²SCAN+rVV10": -0.15, "HSE06-D3(BJ)": -0.17, "rev-vdW-DF2": -0.13, "RPBE": 0.05, "ωB97M-V on a cluster": -0.15}, {"member": "1, (*Ge)₂GeCl₂, bond to *Ge (a back bond)", "note": "Its own record lists a doubt. Its layer is crowded, and the value includes that strain or its relief. ", "r²SCAN+rVV10": -0.19, "HSE06-D3(BJ)": -0.2, "rev-vdW-DF2": -0.17, "RPBE": 0.06, "ωB97M-V on a cluster": -0.18}, {"member": "2, (*Ge)GeCl₃, bond to *Ge (a back bond)", "note": "Its own record lists a doubt. Its path starts with one bond already parted, for which no saddle was located. Earlier steps left its group in a pit, and the value includes the relief of any strain there. Its layer is crowded, and the value includes that strain or its relief.", "r²SCAN+rVV10": -0.18, "HSE06-D3(BJ)": -0.18, "rev-vdW-DF2": -0.15, "RPBE": 0.07, "ωB97M-V on a cluster": -0.16}], "agreement": {"margin": 0.03, "all methods but RPBE and ωB97M-V on a cluster": {"on_each_member's_sign": {"agree": 4, "disagree": 0}, "on_each_pair's_order": {"agree": 0, "disagree": 0, "too_close_to_tell": 6}}, "all methods": {"on_each_member's_sign": {"agree": 0, "disagree": 4}, "on_each_pair's_order": {"agree": 0, "disagree": 0, "too_close_to_tell": 6}}, "HSE06-D3(BJ) against r²SCAN+rVV10": {"on_each_member's_sign": {"agree": 4, "disagree": 0}, "on_each_pair's_order": {"agree": 0, "disagree": 0, "too_close_to_tell": 6}, "mean_difference": -0.01, "mean_absolute_difference_as_percent_of_the_mean_size": 5.9, "mean_absolute_difference_in_changes_between_members_as_percent_of_their_mean_size": null}, "rev-vdW-DF2 against r²SCAN+rVV10": {"on_each_member's_sign": {"agree": 4, "disagree": 0}, "on_each_pair's_order": {"agree": 1, "disagree": 0, "too_close_to_tell": 5}, "mean_difference": 0.0225, "mean_absolute_difference_as_percent_of_the_mean_size": 13.2, "mean_absolute_difference_in_changes_between_members_as_percent_of_their_mean_size": null}, "RPBE against r²SCAN+rVV10": {"on_each_member's_sign": {"agree": 0, "disagree": 4}, "on_each_pair's_order": {"agree": 0, "disagree": 0, "too_close_to_tell": 6}, "mean_difference": 0.233, "mean_absolute_difference_as_percent_of_the_mean_size": 136.8, "mean_absolute_difference_in_changes_between_members_as_percent_of_their_mean_size": null}, "ωB97M-V on a cluster against r²SCAN+rVV10": {"on_each_member's_sign": {"agree": 3, "disagree": 0}, "on_each_pair's_order": {"agree": 0, "disagree": 0, "too_close_to_tell": 3}, "mean_difference": 0.01, "mean_absolute_difference_as_percent_of_the_mean_size": 5.8, "mean_absolute_difference_in_changes_between_members_as_percent_of_their_mean_size": null}}}, {"quantity": "the reaction energy, in eV", "methods_and_checks": [{"for": ["0, (*Ge)₂(*GeCl)GeCl, bond to *Ge (a back bond)"], "about": "Plane-wave PAW DFT on slabs in the DFT code, with no zero-point terms. A learned potential proposed the structures, r²SCAN+rVV10 converged them, and any other method is a single point on those. Where 17 saddles from the same search were set against experiments, mostly for small molecules on silicon and metals, r²SCAN+rVV10's energy from the gas was off by 0.38 eV on average (70% of their mean size), and too low in 16. Against seven measured activation energies of eliminations from silanes, halodisilanes and germanes in the gas, r²SCAN+rVV10 with zero-point terms was off by 0.18 eV on average (8%), and missed our mark on the changes between like reactions (0.28 eV off, or about 100% of their mean size). On those molecules ωB97M-V (7%) and CCSD(T) (5%) met our marks. The highest step of one atom's removal didn't predict the measured activation energies of eight whole etches of Si and SiO₂, and missed our mark. Three of those, all by halogens or their atoms, had a stage for which no path to a stable product was found, and the other five were off by 0.8 eV on average (about 80%). RPBE has no dispersion term, so can put a state that dispersion binds, as it does a large adsorbed molecule, far too high. The methods' agreement is therefore also counted without it."}, {"for": ["0, (*Ge)₂(*GeCl)GeCl, bond to *GeCl (a dimer bond)", "1, (*Ge)₂GeCl₂, bond to *Ge (a back bond)", "2, (*Ge)GeCl₃, bond to *Ge (a back bond)"], "about": "Plane-wave PAW DFT on slabs in the DFT code, with no zero-point terms. A learned potential proposed the structures, r²SCAN+rVV10 converged them, and any other method is a single point on those. Where 17 saddles from the same search were set against experiments, mostly for small molecules on silicon and metals, r²SCAN+rVV10's energy from the gas was off by 0.38 eV on average (70% of their mean size), and too low in 16. Against seven measured activation energies of eliminations from silanes, halodisilanes and germanes in the gas, r²SCAN+rVV10 with zero-point terms was off by 0.18 eV on average (8%), and missed our mark on the changes between like reactions (0.28 eV off, or about 100% of their mean size). On those molecules ωB97M-V (7%) and CCSD(T) (5%) met our marks. The highest step of one atom's removal didn't predict the measured activation energies of eight whole etches of Si and SiO₂, and missed our mark. Three of those, all by halogens or their atoms, had a stage for which no path to a stable product was found, and the other five were off by 0.8 eV on average (about 80%). RPBE has no dispersion term, so can put a state that dispersion binds, as it does a large adsorbed molecule, far too high. The methods' agreement is therefore also counted without it. A value “on a cluster” is a hybrid's on the slab, corrected to the named method on a cluster that is cut from it, and so isn't independent of that hybrid's."}], "members": [{"member": "0, (*Ge)₂(*GeCl)GeCl, bond to *Ge (a back bond)", "r²SCAN+rVV10": 0.32, "HSE06-D3(BJ)": 0.42, "rev-vdW-DF2": 0.36, "RPBE": 1.07, "ωB97M-V": 0.31}, {"member": "0, (*Ge)₂(*GeCl)GeCl, bond to *GeCl (a dimer bond)", "note": "It's to the lowest product found. The path's own is +0.10 eV in r²SCAN+rVV10. ", "r²SCAN+rVV10": -0.19, "HSE06-D3(BJ)": -0.16, "rev-vdW-DF2": -0.05, "RPBE": 0.8, "ωB97M-V on a cluster": -0.26}, {"member": "1, (*Ge)₂GeCl₂, bond to *Ge (a back bond)", "note": "Its own record lists a doubt. Its layer is crowded, and the value includes that strain or its relief. This value counts from a form of the surface 0.29 eV below the prepared one in r²SCAN+rVV10. In that form Ge52's Cl and H have traded places, and the value includes their changing back. ", "r²SCAN+rVV10": 0.1, "HSE06-D3(BJ)": 0.21, "rev-vdW-DF2": 0.19, "RPBE": 0.75, "ωB97M-V on a cluster": 0.15}, {"member": "2, (*Ge)GeCl₃, bond to *Ge (a back bond)", "note": "Its own record lists a doubt. Earlier steps left its group in a pit, and the value includes the relief of any strain there. Its layer is crowded, and the value includes that strain or its relief.", "r²SCAN+rVV10": -0.47, "HSE06-D3(BJ)": -0.24, "rev-vdW-DF2": -0.38, "RPBE": -1.68, "ωB97M-V on a cluster": -0.38}], "agreement": {"margin": 0.03, "all methods but RPBE and ωB97M-V on a cluster": {"on_each_member's_sign": {"agree": 4, "disagree": 0}, "on_each_pair's_order": {"agree": 6, "disagree": 0}}, "all methods": {"on_each_member's_sign": {"agree": 3, "disagree": 1}, "on_each_pair's_order": {"agree": 5, "disagree": 1}}, "HSE06-D3(BJ) against r²SCAN+rVV10": {"on_each_member's_sign": {"agree": 4, "disagree": 0}, "on_each_pair's_order": {"agree": 6, "disagree": 0}, "mean_difference": 0.117, "mean_absolute_difference_as_percent_of_the_mean_size": 43.5, "mean_absolute_difference_in_changes_between_members_as_percent_of_their_mean_size": 22.9}, "rev-vdW-DF2 against r²SCAN+rVV10": {"on_each_member's_sign": {"agree": 4, "disagree": 0}, "on_each_pair's_order": {"agree": 6, "disagree": 0}, "mean_difference": 0.09, "mean_absolute_difference_as_percent_of_the_mean_size": 33.3, "mean_absolute_difference_in_changes_between_members_as_percent_of_their_mean_size": 11.3}, "RPBE against r²SCAN+rVV10": {"on_each_member's_sign": {"agree": 3, "disagree": 1}, "on_each_pair's_order": {"agree": 5, "disagree": 1}, "mean_difference": 0.295, "mean_absolute_difference_as_percent_of_the_mean_size": 333.3, "mean_absolute_difference_in_changes_between_members_as_percent_of_their_mean_size": 251.9}, "ωB97M-V on a cluster against r²SCAN+rVV10": {"on_each_member's_sign": {"agree": 3, "disagree": 0}, "on_each_pair's_order": {"agree": 3, "disagree": 0}, "mean_difference": 0.0233, "mean_absolute_difference_as_percent_of_the_mean_size": 27.6, "mean_absolute_difference_in_changes_between_members_as_percent_of_their_mean_size": 28.1}}}]}